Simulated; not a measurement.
{"formula": "C13H9ClO2", "space_group": "P-1", "property": "relaxed structure and formation energy", "method": {"name": "r²SCAN+rVV10", "program": "dft", "known_error": "On molecular and organic crystals with hydrogen in our tests, none with a Hubbard U, it put 14 formation energies 0.1 eV per atom below their measured enthalpies, and made volumes 5% too small, on average. Its competing phases and elements may have used any of our builds. Put on one zero, their energies agreed within 0.13 meV per atom in nine of ten, but about one magnetic run in fifty ended in another state."}, "notes": ["The hull is built from a list of measured and predicted phases of these elements, in the same method. Most of those were relaxed by a learned potential and then loosely by DFT, which in a few left the potential's cell as it was.", "The formation energy leaves out zero-point energy, which matters with so much hydrogen.", "The cohesive energy is relative to free atoms, and not to free molecules.", "An organic compound can lie far above the hull and still keep, since its bonds change only over high barriers.", "The groups are judged by their atoms' distances, and leave out bonds to metals.", "A label such as C1 counts that element's sites, in the structure's order.", "The formation energy is relative to graphite, H₂ molecules, O₂ molecules and Cl₂ molecules.", "Our list of phases has no other structure of this formula, so none was compared.", "In a crystal of molecules, the gap in r²SCAN+rVV10 was typically 35 to 45% narrower than by G₀W₀ in our tests."], "values": {"formation_energy_eV_per_atom": -0.152, "energy_above_hull_meV_per_atom": 224, "cohesive_energy_eV_per_atom": 5.28, "band_gap_eV": 3.6, "gap_is_direct": false, "least_direct_gap_eV": 3.63, "density_g_per_cm3": 1.53, "volume_Å3_per_atom": 10.12, "magnetic_order": "none", "covalent_groups_of_non_metals_per_formula_unit": {"C13H9ClO2": 1}, "dimensions_of_bonding": 0, "is_polar": false, "nearest_neighbours_Å": {"C–H": 1.08, "C–O": 1.21, "C–C": 1.38, "C–Cl": 1.74}, "neighbours": {"C1": "3 C (2 at 1.40 and 1 at 1.47 Å)", "C2": "2 O at 1.21 and 1.36 Å and 1 C at 1.47 Å", "C3, C4, C5, C6, C7, C8, C11, C12 and C13": "1 H at 1.08 to 1.09 Å and 2 C at 1.38 to 1.40 Å (C–C–C 118 to 121°)", "C9": "2 C at 1.39 Å (122° apart) and 1 Cl at 1.74 Å", "C10": "2 C at 1.38 and 1.39 Å and 1 O at 1.39 Å", "H1, H2, H3, H4, H5, H6, H7, H8 and H9": "1 C at 1.08 to 1.09 Å", "O1": "1 C at 1.21 Å", "O2": "2 C at 1.36 and 1.39 Å (119° apart)", "Cl": "1 C at 1.74 Å"}, "lowest_mixture_of_other_formulas": [{"formula": "C", "share_of_atoms": 0.48}, {"formula": "(H3O)Cl·2H2O", "space_group": "Cc", "share_of_atoms": 0.22, "formation_energy_eV_per_atom": -1.036, "structure_is_from": "the Materials Project"}, {"formula": "CH4", "space_group": "I-43m", "share_of_atoms": 0.2, "formation_energy_eV_per_atom": -0.258, "structure_is_from": "the Materials Project"}, {"formula": "(H3O)Cl", "space_group": "R3m", "share_of_atoms": 0.1, "formation_energy_eV_per_atom": -0.969, "structure_is_from": "the Materials Project"}], "energy_above_that_mixture_meV_per_atom": 224}, "structure": {"cell": {"a": 5.936, "b": 8.275, "c": 11.254, "alpha": 108.43, "beta": 103.12, "gamma": 92.93}, "sites": [["C", "2i", 0.0064, 0.4869, 0.3446], ["C", "2i", 0.0561, 0.6989, 0.6853], ["C", "2i", 0.0844, 0.2316, 0.651], ["C", "2i", 0.1569, 0.4057, 0.6831], ["C", "2i", 0.149, 0.8354, 0.4078], ["C", "2i", 0.2405, 0.0309, 0.8981], ["C", "2i", 0.2409, 0.5542, 0.402], ["C", "2i", 0.3125, 0.7279, 0.4337], ["C", "2i", 0.3384, 0.2005, 0.9649], ["C", "2i", 0.3544, 0.9295, 0.8126], ["C", "2i", 0.3529, 0.8349, 0.1416], ["C", "2i", 0.4452, 0.0059, 0.2096], ["C", "2i", 0.4581, 0.7308, 0.0526], ["H", "2i", 0.0842, 0.9773, 0.9137], ["H", "2i", 0.2099, 0.1473, 0.6719], ["H", "2i", 0.2013, 0.9715, 0.4315], ["H", "2i", 0.1951, 0.7824, 0.1567], ["H", "2i", 0.3387, 0.4581, 0.7285], ["H", "2i", 0.3638, 0.4665, 0.4186], ["H", "2i", 0.3599, 0.0897, 0.2757], ["H", "2i", 0.381, 0.5998, -0.0036], ["H", "2i", 0.4954, 0.7785, 0.4776], ["O", "2i", 0.0739, 0.2062, 0.3474], ["O", "2i", 0.2813, 0.7542, 0.756], ["Cl", "2i", 0.207, 0.3291, 0.0777]], "relaxed_in": "r²SCAN+rVV10", "before_relaxation": {"source": "a measured one from the Crystallography Open Database", "space_group": "P-1", "cell": {"a": 6.073, "b": 8.389, "c": 11.747, "alpha": 107.89, "beta": 102.98, "gamma": 93.25}, "sites": [["C", "2i", 0.0176, 0.484, 0.3421], ["C", "2i", 0.0446, 0.7006, 0.6917], ["C", "2i", 0.0669, 0.239, 0.6513], ["C", "2i", 0.1378, 0.4098, 0.6851], ["C", "2i", 0.1556, 0.8268, 0.4086], ["C", "2i", 0.2353, 0.027, 0.8978], ["C", "2i", 0.2428, 0.5512, 0.4013], ["C", "2i", 0.3107, 0.7214, 0.4347], ["C", "2i", 0.333, 0.193, 0.9574], ["C", "2i", 0.3386, 0.9254, 0.8151], ["C", "2i", 0.3753, 0.8482, 0.1485], ["C", "2i", 0.4686, 0.0149, 0.2099], ["C", "2i", 0.4719, 0.7436, 0.0636], ["H", "2i", 0.1038, 0.9851, 0.9131], ["H", "2i", 0.1713, 0.1677, 0.6693], ["H", "2i", 0.2018, 0.9423, 0.4315], ["H", "2i", 0.2451, 0.806, 0.1647], ["H", "2i", 0.2891, 0.4536, 0.726], ["H", "2i", 0.3486, 0.4804, 0.4184], ["H", "2i", 0.4023, 0.0853, 0.2669], ["H", "2i", 0.4063, 0.6321, 0.0212], ["H", "2i", 0.4619, 0.7658, 0.4752], ["O", "2i", 0.0777, 0.2047, 0.3385], ["O", "2i", 0.2616, 0.7521, 0.7625], ["Cl", "2i", 0.2087, 0.3231, 0.0646]]}}, "measured": ["Measured at 299 K: a = 6.073 Å, b = 8.389 Å, c = 11.747 Å, α = 107.89°, β = 102.98° and γ = 93.25° (Gowda et al., Acta Crystallographica E, 2008; COD 2219119). The relaxed volume is 7.9% smaller. In the measured cell, the relaxed fractional coordinates put every atom but H within 0.16 Å of its measured place, and every H within 0.33 Å. A measured place of H is often rough, above all where it was found with X-rays, which hardly see H and put it too near the atom that it is bonded to."], "notes_on_the_results": {"notes": ["DFT reaches this structure both by itself and after a learned potential has taken the relaxation's first steps. No distortion of lower symmetry was looked for, except any that an order of spins or orbitals brings, so the crystal may be unstable against one.", "Its volume ends 8% smaller than in the measured structure from which it began. The calculation leaves out thermal and zero-point expansion.", "The strongest bonds, judged by their lengths, form separate C₁₃H₉O₂Cl groups, and the shortest contact between those is H–H at 2.05 Å. Between atoms other than H it is C–O at 3.21 Å.", "No moments survive from a start with parallel spins.", "The band gap is indirect, from a point near k = (0.44, 0.13, 0.11) to the zone-boundary point k = (0.5, 0.5, −0.5). The least direct gap lies at a point near k = (0.45, 0.33, −0.12). Here k is in the reciprocal axes of the conventional cell."]}, "run_times": {"relaxation_and_ground_state": ["The learned potential PET-MAD, first guess at the structure, which DFT may not use (50 atoms): 31 s on 4 vCPUs (AMD EPYC).", "r²SCAN+rVV10 single point, 2 runs (50 atoms, 20 k-points, spin-polarised): 22 to 28 s each on 16 vCPUs (Intel Xeon).", "r²SCAN+rVV10 relaxation, 4 runs (50 atoms): from 8 s (24 k-points, 2 steps) to 59 s (84 k-points, 2 steps) on 16 vCPUs (Intel Xeon), summing to 2.0 min.", "r²SCAN+rVV10 single point with band energies, 3 runs (50 atoms, 24 k-points): from 7 s (bands at 30 k-points) to 36 s (bands at 76 k-points) on 16 vCPUs, summing to 60 s.", "Together these used 64 vCPU-minutes."]}}